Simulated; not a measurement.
{"formula": "RaPo", "space_group": "Fm-3m", "property": "refractive index and optical absorption", "method": {"name": "r²SCAN with spin–orbit coupling, by independent particles, with the shift that would give HSE06's gap without the coupling, and without excitons, local fields or phonons", "program": "dft", "known_error": "In our tests it missed 15 measured gaps of compounds of Tl, Pb or Bi by 0.4 eV on average, mostly too low, and eight refractive indices were 4% too high."}, "notes": ["Each transition is smeared by 0.1 eV, which limits how well an onset is placed.", "The remaining notes are on the crystal's structure and ground state.", "Nearly all the compounds of Po and Ra from which the hull is built are copies of like elements' compounds, so a missing competing phase is likelier than usual.", "Without spin–orbit coupling, the gap in r²SCAN+rVV10 of a compound of Pb, Bi or Po can be far wider than the real one, as it is in PbTe and Bi₂Te₃.", "With spin–orbit coupling a gap in r²SCAN+rVV10 is usually too narrow, so it needn't be nearer the real one than the gap without."], "caution": "Some of these results are doubtful; see the notes after them.", "structure": {"cell": {"a": 7.348}, "sites": [["Ra", "4a", 0, 0, 0], ["Po", "4b", 0.5, 0.5, 0.5]], "relaxed_in": "r²SCAN+rVV10", "starting_structure": "a guess, made by putting other elements into another crystal's structure, with its cell estimated from like compounds, by learned potentials and a fit to DFT's volumes"}, "values": {"refractive_index_at_long_wavelengths": 2.56, "electronic_permittivity": 6.56, "refractive_index_at_589_nm": 2.93, "abbe_number": null, "onset_of_direct_absorption_at_1_per_μm_eV": 1.56, "onset_above_band_gap_eV": 0.07, "onset_of_direct_absorption_at_10_per_μm_eV": 2.12, "direct_absorption_at_589_nm_per_μm": 9.9, "efficiency_of_an_ideal_solar_cell_0.5_μm_thick_by_direct_absorption_percent": 29.8}, "ground_state": {"method": "r²SCAN+rVV10", "program": "dft", "energy_above_hull_meV_per_atom": 0, "magnetic_order": "none"}, "notes_on_the_results": {"notes": ["Every transition is moved up by 0.06 eV, which without the coupling would make the least direct gap 2.21 eV, as in HSE06. The coupling narrows r²SCAN's least direct gap by 0.71 eV, to 1.44 eV, which the shift makes 1.50 eV. It narrows r²SCAN's band gap by 0.72 eV, and the same change turns the 2.21 eV in HSE06 into 1.49 eV.", "Up to 9 eV, the mean ε₂, smoothed by 0.1 eV, has a peak of 7.0 at 4.4 eV.", "Light of 589 nm lies above the direct gap, so the index there is the real part of a complex one, which we haven't tested and which can change fast with the wavelength. The index doesn't rise from 656 nm to 486, where it is 2.97 and 2.96, so it has no Abbe number.", "Sunlight (AM1.5G) offers 29.4 mA/cm² above the band gap of 1.49 eV, of which a film 500 nm thick on a mirror, with no reflection at its front, absorbs 27.2. With only the radiative loss of a perfect absorber with that gap, a film's efficiency would be 29.8%.", "Without the coupling, by the same functional and shift, absorption would reach 1 per μm at 2.25 eV, which is 0.04 eV above its band gap of 2.21 eV; the index at 589 nm would be 2.84; a film's efficiency would be 17.3%."]}, "run_times": {"this_property": ["r²SCAN single point, 2 runs (2 atoms): 2 s (5×5×5 k-mesh) and 3 s (7×7×7 k-mesh) on 4 vCPUs (AMD EPYC).", "r²SCAN single point with band energies, 2 runs (2 atoms, 5×5×5 k-mesh): 2 s (bands at 5 k-points) and 3 s (bands at 30 k-points) on 4 vCPUs (AMD EPYC).", "HSE06 single point with band energies (2 atoms, 5×5×5 k-mesh, bands at 1 k-point): 9 s on 16 vCPUs (AMD EPYC).", "r²SCAN+SOC single point with band energies (2 atoms, 5×5×5 k-mesh, with a search for the band edges over many further k-points): 18 s on 4 vCPUs (AMD EPYC).", "r²SCAN+SOC single point with independent-particle optics (2 atoms, 6×6×6 k-mesh, 36×36×36 k-mesh for the optics, 44 empty bands): 7.2 min on 16 vCPUs (AMD EPYC).", "r²SCAN single point with independent-particle optics (2 atoms, 6×6×6 k-mesh, 36×36×36 k-mesh for the optics, 22 empty bands): 43 s on 16 vCPUs (AMD EPYC).", "r²SCAN single point with independent-particle optics (2 atoms, 6×6×6 k-mesh, 22 empty bands, k·p interpolation between the k-points): 10 s on 4 vCPUs (AMD EPYC).", "Together these used 2.2 vCPU-hours."]}}